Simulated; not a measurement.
{"formula": "InGa3N4", "space_group": "Cm", "property": "a calculation that gave no result", "of": {"calculation": "a search for hops in a learned potential", "settings": {"ion": "N", "by": "interstitial"}}, "method": {"name": "a search for hops in a learned potential, for the crystal as relaxed in r²SCAN", "program": "UPET 0.3.1, and the DFT code"}, "notes": ["The remaining notes are on the crystal's structure and ground state.", "The gap in r²SCAN is typically 20 to 30% too narrow, by our tests."], "structure": {"cell": {"a": 12.063, "b": 3.266, "c": 5.681, "beta": 117.8}, "sites": [["In", "2a", 0, 0, 0], ["Ga", "2a", 0.2459, 0, 0.5812], ["Ga", "2a", 0.4981, 0, 0.5038], ["Ga", "2a", 0.7542, 0, 0.0913], ["N", "2a", 0.1994, 0, 0.1997], ["N", "2a", 0.4265, 0, 0.7427], ["N", "2a", 0.6864, 0, 0.6925], ["N", "2a", 0.9374, 0, 0.2919]], "relaxed_in": "r²SCAN", "starting_structure": "an ordered model of a disordered alloy, made by putting other elements into a structure from the Materials Project or the Crystallography Open Database and relaxing it with the learned potential PET-OMat"}, "ground_state": {"method": "r²SCAN", "program": "dft", "energy_above_hull_meV_per_atom": 55, "magnetic_order": "none"}, "notes_on_the_results": {"notes": ["No barrier is given for interstitial N, since the search in the learned potential failed to reach the saddle of a hop that may decide the barrier, and a second search, in PET-OMat, gave no sound path either. So DFT had no sound path to calculate. The search ran in the learned potential PET-MAD, in a supercell of 64 atoms that repeats every 8.7 Å, with the crystal's lattice held. The interstitial and its saddles were then relaxed again in a cell of 320 atoms (16.9 Å), whose energies are given. The potential has no notion of charge. The interstitial can rest in several forms. Form A is at (0.65, 0.13, 0.61), with 2 Ga at 1.95 Å and 1 N at 1.29 Å. Form B, which is as low, is at (0.72, 0.14, 0.78), with 2 Ga at 1.97 Å and 1 N at 1.29 Å. Form C, which is 0.11 eV higher, is at (0.71, 0.00, 0.62), with 2 Ga at 1.96 Å and 1 N at 1.29 Å. Form D, which is 0.11 eV higher, is at (0.65, 0.00, 0.75), with 2 Ga at 1.97 Å and 1 N at 1.29 Å. Energies are counted from the interstitial's lowest form. The interstitial's lowest hops are one from form A to form B, of 0.66 Å, with its saddle at 0.63 eV; one from form B to form C, of 0.66 Å, at 0.64 eV; one from form A to form D, of 0.68 Å in the ac plane, at 0.67 eV; one from form A to form A, of 0.63 Å, at 0.71 eV (0.94 in the smaller cell); one from form B to form B, of 0.66 Å, at 0.71 eV (0.94 in the smaller cell). Of 40 candidate hops, 31 were followed to a saddle. As the potential relaxes them, without DFT, the hops that it followed to a saddle cross the crystal along b at 2.61 eV, which is at best an upper limit. That figure doesn't count as a value. Halfway along, and roughly relaxed by the potential in the smaller cell, 2 hops whose saddles weren't reached lie at 0.01 eV and 1.99 eV. The search broke down there, so that is no result. One of their bands had its highest image at 21.85 eV when given up, which is no result either. The search was then repeated with PET-OMat as the potential. As the potential relaxes them, without DFT, the hops that it followed to a saddle cross the crystal along b at 2.59 eV, which is at best an upper limit. That figure doesn't count as a value. Halfway along, and roughly relaxed by the potential in the smaller cell, one hop whose saddle wasn't reached lies at 2.19 eV. The search broke down there, so that is no result. Its band had its highest image at 22.84 eV when given up, which is no result either. Every barrier, place, length and energy here, but the perfect crystal's, comes from structures that the learned potential relaxed and DFT didn't. Fixed settings of the search for hops, unless a run says otherwise: BFGS relaxes the defect's forms to 0.015 eV/Å or for 150 steps, whichever comes first. A band starts with 5 to 9 images between its ends, and has springs of 1 eV/Å² and the improved tangent. FIRE moves it to 0.3 eV/Å or for 25 steps, and then, with its top image climbing and looser limits for the others, to 0.04 eV/Å or for 80 steps. A band that passes a resting place is split there. A top image that hasn't settled is then moved on its own, by BFGS. A hop is given up if its ends relax to other places, if over 0.12 eV/Å is left on its top image, or if an atom jumps over 2.2 Å between images. In a larger cell BFGS relaxes each form and saddle to 0.01 eV/Å or for 110 steps, with a saddle kept from moving along its band. Any band still running 120 minutes into the search is stopped, and so is any relaxation at 180 minutes. Within one search, any second potential only recalculates the energies, with no atom moved, and its figures aren't given here."]}, "run_times": {"this_calculation": ["The learned potential PET-MAD, relaxations and nudged elastic bands for an interstitial's hops (65 atoms, at least 31 paths, minima and saddles relaxed again with 321 atoms): 68 min on 16 vCPUs (Intel Xeon).", "The learned potential PET-OMat, relaxations and nudged elastic bands for an interstitial's hops (65 atoms, at least 31 paths, minima and saddles relaxed again with 321 atoms): 61 min on 16 vCPUs (Intel Xeon).", "Together these used 34 vCPU-hours."]}}